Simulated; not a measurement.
{"formula": "C38H38O2", "space_group": "P-1", "property": "spin–orbit splittings at the band edges", "method": {"name": "r²SCAN with spin–orbit coupling", "program": "dft", "known_error": "In our tests on 11 semiconductors with no atom heavier than tellurium, r²SCAN's split-off energies were typically 5% under the measured ones (in Carrier and Wei, arXiv:cond-mat/0403409), while its gaps are usually too narrow, and its spin splittings have had only one test against measurement (Sakano et al., arXiv:1205.3005)."}, "notes": ["The bands, and so the gap, were made self-consistent with spin–orbit coupling, with no atom moved.", "The crystal has an inversion, which with time reversal keeps every level twofold, so no band's spins are split.", "Coordinates of k are in the reciprocal axes of the conventional cell."], "caution": "The crystal's structure or ground state is in some doubt; see the notes after the results.", "structure": {"cell": {"a": 5.397, "b": 8.008, "c": 15.642, "alpha": 92.94, "beta": 95.06, "gamma": 91.81}, "sites": [["C", "2i", 0.0099, 0.1411, 0.0605], ["C", "2i", 0.0078, 0.2845, 0.1222], ["C", "2i", 0.0303, 0.6191, 0.2221], ["C", "2i", 0.0356, 0.758, 0.2792], ["C", "2i", 0.0939, 0.2586, 0.4504], ["C", "2i", 0.1169, 0.7586, 0.6214], ["C", "2i", 0.164, 0.993, 0.9346], ["C", "2i", 0.1755, 0.1352, 0.9952], ["C", "2i", 0.208, 0.3513, 0.1709], ["C", "2i", 0.2083, 0.4966, 0.2306], ["C", "2i", 0.225, 0.778, 0.3455], ["C", "2i", 0.2527, 0.5959, 0.6228], ["C", "2i", 0.2945, 0.9051, 0.6086], ["C", "2i", 0.3274, 0.9928, 0.8681], ["C", "2i", 0.3512, 0.2675, 0.985], ["C", "2i", 0.3982, 0.5185, 0.299], ["C", "2i", 0.4071, 0.6595, 0.3556], ["C", "2i", 0.4995, 0.1198, 0.8625], ["C", "2i", 0.5116, 0.2588, 0.9221], ["H", "2i", 0.0201, 0.2854, 0.5124], ["H", "2i", 0.1043, 0.1491, 0.7298], ["H", "2i", 0.0375, 0.778, 0.6832], ["H", "2i", 0.1123, 0.3929, 0.8314], ["H", "2i", 0.1735, 0.6644, 0.869], ["H", "2i", 0.1243, 0.4894, 0.6286], ["H", "2i", 0.1947, 0.1429, 0.4549], ["H", "2i", 0.2265, 0.3595, 0.4395], ["H", "2i", 0.1978, 0.0227, 0.6069], ["H", "2i", 0.2343, 0.8876, 0.3895], ["H", "2i", 0.3121, 0.8898, 0.82], ["H", "2i", 0.3843, 0.291, 0.1676], ["H", "2i", 0.3426, 0.5769, 0.5628], ["H", "2i", 0.3572, 0.3772, 0.0285], ["H", "2i", 0.377, 0.886, 0.5475], ["H", "2i", 0.3527, 0.6404, 0.0831], ["H", "2i", 0.3756, 0.8845, 0.1881], ["H", "2i", 0.4456, 0.9181, 0.66], ["H", "2i", 0.4447, 0.3219, 0.5931], ["O", "2i", 0.438, 0.606, 0.6941]], "relaxed_in": "r²SCAN+rVV10", "starting_structure": "a measured one from the Crystallography Open Database"}, "values": {"r²SCAN_gap_without_the_coupling_eV": 1.46, "r²SCAN_gap_with_the_coupling_eV": 1.46, "valence_top_at": "zone-boundary point k = (−0.5, 0.5, 0.5)", "conduction_bottom_at": "zone-boundary point k = (0.5, 0, 0)", "valence_spin_splitting_meV": 0, "valence_spin_splitting_coefficient_α_eV_Å": 0, "conduction_spin_splitting_meV": 0, "conduction_spin_splitting_coefficient_α_eV_Å": 0}, "ground_state": {"method": "r²SCAN+rVV10", "program": "dft", "energy_above_hull_meV_per_atom": 149, "magnetic_order": "none"}, "notes_on_the_results": {"notes": ["Without the coupling, neither edge is a threefold level that lies clear of the other bands, so no split-off energy is given.", "The remaining notes are on the crystal's structure and ground state.", "Its volume ends 8% smaller than in the measured structure from which it began. The calculation leaves out thermal and zero-point expansion.", "In our tests on crystals of molecules, so narrow a gap in r²SCAN+rVV10 was typically 25 to 40% narrower than HSE06's, which may itself be too narrow."]}, "run_times": {"this_property": ["r²SCAN single point, 2 runs (78 atoms): 13 s (18 k-points) and 46 s (70 k-points) on 16 vCPUs (Intel Xeon).", "r²SCAN single point with band energies, 3 runs (78 atoms, 18 k-points): from 7 s (bands at 15 k-points) to 39 s (bands at 64 k-points) on 16 vCPUs, summing to 83 s.", "r²SCAN+SOC single point with band energies (78 atoms, 18 k-points, with a search for the band edges over many further k-points): 71 s on 16 vCPUs (Intel Xeon).", "Together these used 57 vCPU-minutes."]}}